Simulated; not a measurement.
{"formula": "K2Li2PbO4", "space_group": "C2/m", "property": "effective masses", "method": {"name": "r²SCAN without spin–orbit coupling or phonons, as the bare bands' conductivity masses, averaged over each edge's carriers at 300 K", "program": "The DFT code and BoltzTraP2 26.3.1", "known_error": "We have no test on bands as narrow as its holes', whose masses depend strongly on the functional, and whose real carriers often hop as small polarons, while in our tests the electrons' masses of 12 semiconductors were 8% off HSE06's."}, "notes": ["A carrier's mass is the harmonic mean over directions.", "The distance to the next band is the least at one k-point, among the states within 0.1 eV of the edge.", "Coordinates of k are in the reciprocal axes of the conventional cell.", "The remaining notes are on the crystal's structure and ground state.", "The gap in r²SCAN is typically 20 to 30% too narrow, by our tests."], "caution": "Some of these results are doubtful; see the notes after them.", "values": {"electron_mass_mₑ": 0.51, "electron_masses_by_direction_mₑ": {"along b": 0.45, "along a": 0.48, "normal to the ab plane": 0.64}, "electron_density_of_states_mass_mₑ": 0.5, "effective_density_of_conduction_states_at_300_K_per_cm3": 8.9e+18, "conduction_bottom_at": "Γ", "distance_to_the_next_conduction_band_eV": 3.88, "hole_mass_mₑ": 4.3, "hole_masses_by_direction_mₑ": {"along a": 3.0, "normal to the ab plane": 4.8, "along b": 6.6}, "hole_density_of_states_mass_mₑ": 8.6, "effective_density_of_valence_states_at_300_K_per_cm3": 6.4e+20, "valence_top_at": "zone-boundary point k = (1, 0, −0.5)", "distance_to_the_next_valence_band_eV": 0.03}, "structure": {"cell": {"a": 12.142, "b": 3.377, "c": 6.301, "beta": 110.28}, "sites": [["K", "4i", 0.1382, 0, 0.5578], ["Li", "4i", 0.3175, 0, 0.0111], ["Pb", "2a", 0, 0, 0], ["O", "4i", 0.1913, 0, 0.1422], ["O", "4i", 0.4805, 0, 0.2211]], "relaxed_in": "r²SCAN", "starting_structure": "a calculated one from the Alexandria database"}, "ground_state": {"method": "r²SCAN", "program": "dft", "energy_above_hull_meV_per_atom": 0, "magnetic_order": "none"}, "notes_on_the_results": {"notes": ["HSE06 puts the valence top near k = (0.31, 0.29, 0.38), so the holes' masses may differ from these."]}, "run_times": {"this_property": ["r²SCAN single point with band energies (9 atoms, 80 k-points, bands at 121 k-points): 13 s on 4 vCPUs (Intel Xeon).", "r²SCAN single point with band energies, 4 runs (9 atoms, 80 k-points): from 5 s (bands at 320 k-points) to 19 s (bands at 305 k-points) on 16 vCPUs, summing to 45 s.", "BoltzTraP2, band interpolation and Boltzmann transport (9 atoms, 6 bands, 648 irreducible k-points): 15 s on 4 vCPUs (Intel Xeon).", "Together these used 14 vCPU-minutes."]}}